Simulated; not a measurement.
{"reaction": "[Cu(H₂O)₆]²⁺ + C₄H₄O₄²⁻ ⇌ [Cu(C₄H₄O₄)(H₂O)₅] + H₂O", "what": "Binding of C₄H₄O₄²⁻, to give Cu(II) with 1 × succinate, at a net charge of 0", "ligand": {"name": "succinate", "as_a_neutral_molecule": "C₄H₆O₄", "SMILES_without_its_movable_protons,_and_with_its_donors_numbered": "[O-:1]C(=[O:2])CCC([O-:3])=[O:4]"}, "about": "An equilibrium in water at 25 °C and infinite dilution, of the sort that decides what wet etches, cleans and polishes dissolve and keep in solution. A complex here has one central atom, and is given in its lowest form found, with whatever number of bound waters that has. Ions and ligands are crossed to fill series, so many of these species would really precipitate, polymerise or react further, or form too slowly to be seen, and none of that is considered.", "series": ["Binding of C₄H₄O₄²⁻, to give M(II) with 1 × succinate, at a net charge of 0", "Binding of L, with a charge of −2, to give Cu(II) with 1 × L, at a net charge of 0", "Binding of C₄H₄O₄²⁻, to give Cu(II) with n × succinate, at a net charge of +2 − 2n"], "method": {"solvent": "There are two models of the water, both inside a continuum. The fuller one gives each solute 12 explicit outer waters, beyond any that are bound to its centre. The other has no outer waters. The continuum has no hydrogen bonds, and hydrates small or highly charged ions too weakly, so without outer waters a reaction that neutralises charge is often too favourable by many powers of ten.", "structures": "The learned potential OrbMol-v2, with a cheap continuum and corrections from DFT, searched the number of bound waters, the donors, the protons' places, the shape and the conformation. The lowest forms were then relaxed in B3LYP-D4 by PySCF, in C-PCM water with SMD's radii, with def2-SVP on H to F, def2-TZVP on heavier atoms (less the main groups' f functions), and diffuse functions on N, chalcogens and halogens. They were ranked by their free energy in ωB97M-V, the main method, less 8 kJ/mol for each bound water, which is our estimate of its gain from outer waters. The lowest was given outer waters, as were any close second and any likely form with one or two more bound waters, which may last only among outer ones. The lowest of those was then taken, by that method and the potential's vibrations, or by DFT's own where those were in doubt. It's used in every method. The model with no outer waters uses the form from which that cluster was begun, which needn't be its own lowest. Except under its clusters, a species is described below as it is with no outer waters.", "outer_waters": "The learned potential searched about 250 arrangements of the outer waters on that form, and B3LYP-D4 relaxed the whole of the likeliest cluster in which the solute keeps its protons and ligands. Its vibrations are from one-sided differences of DFT's forces, less the potential's estimate of their anharmonic error. A solute X has the chemical potential of X(H₂O)₁₂, less that of (H₂O)₁₂ at a twelfth of the liquid's concentration. One minimum so stands for the liquid's many arrangements. Bound waters may come off as it relaxes, which leaves more than 12 outer ones, and those further ones are subtracted at water's own chemical potential. The solute's conformation isn't searched again among the waters, so it may keep an inner hydrogen bond that they would really open. A free ligand, or an ion with only water's ligands, usually has the mean of two or three independent searches. Any CCSD(T) value with outer waters is ωB97M-V's, plus what CCSD(T) changes in the reaction without them, in which each proton is for this counted as H₃O⁺ less H₂O. There is none if a species has another form among the waters.", "free_energies": "All methods share the terms for nuclear motion: a rigid rotor with B3LYP-D4's unscaled harmonic vibrations, from differences of its forces, with Grimme's free-rotor entropy for modes under about 100 cm⁻¹. Small imaginary wavenumbers, which waters' nearly free turns often give, count as real. The terms include the spin's multiplicity and the symmetry number, which for a complex and its clusters is that of its donors on the nearest ideal polyhedron, halved if it's chiral and its ligand isn't. A linear complex has the whole molecule's, if that is larger. Other forms, conformers and orbital degeneracy aren't counted. Solutes are at 1 mol/L, and water is the pure liquid.", "energies": "Final energies are single points by PySCF, in the def2-TZVPD basis with density fitting, in SMD's continuum of water at 25 °C, with SMD18's radii for Br and I and at least 2 Å for each metal. Elements past Kr have def2's scalar-relativistic core potentials, and there is no other relativity, no spin–orbit coupling and no counterpoise correction. The second continuum is C-PCM, with 1.2 times the van der Waals radii (1.32 Å for H, and at least 2.4 Å for metals) and no surface tensions. The values in a vacuum are on the same structures. There most ions with two or more negative charges don't bind their last electrons, which only the basis holds in. Open shells are unrestricted. Several fillings of the centre's open shell were tried where its levels lie close.", "water": "With outer waters, a water molecule's chemical potential is the step from (H₂O)₁₂ to (H₂O)₁₃, by the means of about 16 searches of each. Without them, it's that of one molecule in the continuum, at 55.34 mol/L.", "properties": "Charges, spins and Wiberg's bond orders are of ωB97M-V's orbitals in SMD, in intrinsic atomic orbitals that are built on the free atoms' Hartree–Fock orbitals. The frontier levels are that calculation's too, where the lowest empty one is often a diffuse state, and the dipole is about the centre of mass.", "tests": "Of 464 species that were searched again with twice the starts, 13 came out over 14 kJ/mol lower with outer waters, which is 2.5 powers of ten in a constant, and 13 as much higher. The largest fall was 25 kJ/mol. Of 925 searches of outer waters on ions that had several, 1 ended over 25 kJ/mol above their middle one, or the lower of two. Such a stray is left out, but wouldn't be noticed in a complex with a ligand, which nearly always has only one. In 189 reactions with no outer waters, ωB97M-V/def2-QZVPPD was 2.9 kJ/mol from the main method on average (4.2% of their free energies' mean size). In 189 reactions with no outer waters, ωB97M-V by Psi4 was 0.9 kJ/mol from the main method on average (1.3% of their free energies' mean size).", "runs": "The runs below include those on rival forms, whose warnings needn't apply to the forms that are used."}, "results": [{"model": "with 12 outer waters", "equation": "[Cu(H₂O)₆]²⁺ + C₄H₄O₄²⁻ ⇌ [Cu(C₄H₄O₄)(H₂O)₅] + H₂O", "known_error": "Against 553 binding constants that were measured, or follow from measured constants, ωB97M-V's values with 12 outer waters were 2.5 powers of ten off on average (50% of their mean size), with a mean error of +1.8. The other methods' average misses were: PBE0-D3(BJ) 3.3, r²SCAN-D4 2.9, CCSD(T) 2.5 (on 131). Between like-charged cases that differ only in the ion or the ligand, the 2741 changes were off by 67% of their measured mean size, and 92% of the 1754 of a power of ten or more had the right sign. Within one oxidation state, the 2708 changes were off by 67% of their measured mean size, and 92% of the 1736 of a power of ten or more had the right sign. The check of ωB97M-V, whose marks were 2 powers of ten, 50% and 85%, was missed. For the 172 with a ligand that we class, like this one, as binding by two donors, the mean error was +2.3, with a standard deviation of 1.8. For the 77 with this case's charges, the mean error was +2.1, with a standard deviation of 2.1. For the 59 with this ion, the mean error was +2.8, with a standard deviation of 2.0. For the 3 with this ligand, the mean error was +3.5.", "scatter": "Independent searches of one solute's outer waters scatter by about 6 kJ/mol, which here is a standard deviation of about 1.3 in the value.", "log₁₀ K of binding": {"ωB97M-V": 6.8, "PBE0-D3(BJ)": 7.9, "r²SCAN-D4": 7.5}, "agreement": "The 3 methods agree in sign, and span 1.1, or 16% of ωB97M-V's value. They share the structures and the model of the water, whose errors aren't in that spread."}, {"model": "with no outer waters", "equation": "[Cu(H₂O)₆]²⁺ + C₄H₄O₄²⁻ ⇌ [Cu(C₄H₄O₄)(H₂O)₅] + H₂O", "known_error": "Against 553 binding constants that were measured, or follow from measured constants, ωB97M-V's values with no outer waters were 9.3 powers of ten off on average (185% of their mean size), with a mean error of +9.3. The other methods' average misses were: PBE0-D3(BJ) 10.0, r²SCAN-D4 10.1, LC-ωPBE-D3(BJ) 10.4, CCSD(T) 9.1 (on 188). Between like-charged cases that differ only in the ion or the ligand, the 2741 changes were off by 121% of their measured mean size, and 93% of the 1754 of a power of ten or more had the right sign. Within one oxidation state, the 2708 changes were off by 120% of their measured mean size, and 93% of the 1736 of a power of ten or more had the right sign. The check of ωB97M-V, whose marks were 2 powers of ten, 50% and 85%, was missed. For the 172 with a ligand that we class, like this one, as binding by two donors, the mean error was +9.8, with a standard deviation of 4.6. For the 77 with this case's charges, the mean error was +10.2, with a standard deviation of 3.4. For the 59 with this ion, the mean error was +9.6, with a standard deviation of 5.4. For the 3 with this ligand, the mean error was +10.1.", "log₁₀ K of binding": {"ωB97M-V": 15.1, "PBE0-D3(BJ)": 16.0, "r²SCAN-D4": 17.7, "LC-ωPBE-D3(BJ)": 15.1}, "agreement": "The 4 methods agree in sign, and span 2.6, or 17% of ωB97M-V's value. They share the structures and the model of the water, whose errors aren't in that spread.", "in_another_continuum": {"ωB97M-V in C-PCM": 24.1}}], "free_energy's_parts_kJ_per_mol": {"ωB97M-V energy in a vacuum": -1688.7, "ωB97M-V SMD solvation": 1572.3, "B3LYP-D4 nuclear motion, with spin and symmetry": 30.0, "total with no outer waters": -86.4, "ωB97M-V change to the model with outer waters": 47.7, "total with 12 outer waters": -38.7}, "species": [{"species": "[Cu(H₂O)₆]²⁺", "spin": "doublet", "spins_tried": ["doublet"], "ωB97M-V_⟨S²⟩": 0.751, "coordination_number": 6, "shape": "octahedral", "bonds_to_the_centre": [{"donor": "H₂O", "B3LYP-D4_lengths_Å": [2.022, 2.025, 2.027, 2.028, 2.302, 2.309], "ωB97M-V_bond_orders": [0.18, 0.18, 0.18, 0.18, 0.07, 0.07]}], "ωB97M-V_charges_e": {"Cu": 1.49, "H₂O, on average": 0.09}, "ωB97M-V_spin_on_the_centre": 0.81, "most_positive_proton": {"on": "O", "ωB97M-V_charge_e": 0.442, "B3LYP-D4_bond_length_Å": 0.973}, "ωB97M-V_levels_eV": {"highest filled": -11.1, "lowest empty": -1.126}, "ωB97M-V_dipole_D": 3.8, "ωB97M-V_SMD_solvation_energy_kJ_per_mol": -919.8, "B3LYP-D4_zero_point_energy_kJ_per_mol": 385.2, "B3LYP-D4_symmetric_stretch_of_the_bonds_to_the_centre_cm⁻¹": 373, "symmetry_number": 24, "searched": {"relaxations by the learned potential": 264, "constitutions ranked by DFT": 8, "forms that DFT began to relax": 6}, "other_forms": [{"form": "[Cu(H₂O)₅]²⁺", "spin": "doublet", "shape": "square pyramidal", "donors": {"H₂O": 5}, "free_energy_above_it_with_no_outer_waters_kJ_per_mol": {"ωB97M-V": 5.5, "PBE0-D3(BJ)": 2.9, "r²SCAN-D4": 5.8, "LC-ωPBE-D3(BJ)": -0.2}}, {"form": "[Cu(H₂O)₄]²⁺", "spin": "doublet", "shape": "square planar", "donors": {"H₂O": 4}, "free_energy_above_it_with_no_outer_waters_kJ_per_mol": {"ωB97M-V": 33.1, "PBE0-D3(BJ)": 29.0, "r²SCAN-D4": 35.6, "LC-ωPBE-D3(BJ)": 23.6}}], "its_clusters_with_outer_waters": [{"hydrogen_bonds_given_to_the_outer_waters": 12, "hydrogen_bonds_taken_from_them": 5, "ωB97M-V_charge_on_them_e": 0.58, "B3LYP-D4_bonds_to_the_centre_Å": {"H₂O": [2.018, 2.023, 2.03, 2.035, 2.403, 2.435]}, "ωB97M-V_chemical_potential_less_that_with_no_outer_waters_kJ_per_mol": -25.5}, {"hydrogen_bonds_given_to_the_outer_waters": 12, "hydrogen_bonds_taken_from_them": 4, "ωB97M-V_charge_on_them_e": 0.6, "B3LYP-D4_bonds_to_the_centre_Å": {"H₂O": [1.963, 1.994, 2.066, 2.082, 2.33, 2.508]}, "ωB97M-V_chemical_potential_less_that_with_no_outer_waters_kJ_per_mol": -27.8}, {"hydrogen_bonds_given_to_the_outer_waters": 12, "hydrogen_bonds_taken_from_them": 4, "ωB97M-V_charge_on_them_e": 0.62, "B3LYP-D4_bonds_to_the_centre_Å": {"H₂O": [2.004, 2.019, 2.022, 2.033, 2.425, 2.428]}, "ωB97M-V_chemical_potential_less_that_with_no_outer_waters_kJ_per_mol": -25.9}]}, {"species": "C₄H₄O₄²⁻", "spin": "singlet", "ωB97M-V_most_negative_donor's_charge_e": -0.8, "ωB97M-V_levels_eV": {"highest filled": -9.354, "lowest empty": 1.169}, "ωB97M-V_dipole_D": 8.32, "ωB97M-V_SMD_solvation_energy_kJ_per_mol": -891.3, "B3LYP-D4_zero_point_energy_kJ_per_mol": 209.6, "symmetry_number": 2, "searched": {"relaxations by the learned potential": 176, "constitutions ranked by DFT": 1, "forms that DFT began to relax": 3}, "its_clusters_with_outer_waters": [{"hydrogen_bonds_given_to_the_outer_waters": 0, "hydrogen_bonds_taken_from_them": 10, "ωB97M-V_charge_on_them_e": -0.64, "ωB97M-V_chemical_potential_less_that_with_no_outer_waters_kJ_per_mol": -41.9}, {"hydrogen_bonds_given_to_the_outer_waters": 0, "hydrogen_bonds_taken_from_them": 11, "ωB97M-V_charge_on_them_e": -0.68, "ωB97M-V_chemical_potential_less_that_with_no_outer_waters_kJ_per_mol": -43.7}, {"hydrogen_bonds_given_to_the_outer_waters": 0, "hydrogen_bonds_taken_from_them": 8, "ωB97M-V_charge_on_them_e": -0.6, "ωB97M-V_chemical_potential_less_that_with_no_outer_waters_kJ_per_mol": -40.7}]}, {"species": "[Cu(C₄H₄O₄)(H₂O)₅]", "spin": "doublet", "spins_tried": ["doublet"], "ωB97M-V_⟨S²⟩": 0.752, "coordination_number": 6, "shape": "octahedral", "opposite_each_other": ["H₂O and H₂O", "H₂O and H₂O", "H₂O and carboxyl O of C₄H₄O₄"], "bonds_to_the_centre": [{"donor": "carboxyl O of C₄H₄O₄", "B3LYP-D4_lengths_Å": [1.958], "ωB97M-V_bond_orders": [0.24]}, {"donor": "H₂O", "B3LYP-D4_lengths_Å": [2.035, 2.039, 2.048, 2.358, 2.369], "ωB97M-V_bond_orders": [0.18, 0.16, 0.17, 0.07, 0.06]}], "ωB97M-V_charges_e": {"Cu": 1.44, "C₄H₄O₄": -1.56, "H₂O, on average": 0.02}, "ωB97M-V_spin_on_the_centre": 0.79, "most_positive_proton": {"on": "O", "ωB97M-V_charge_e": 0.439, "B3LYP-D4_bond_length_Å": 0.972}, "ωB97M-V_levels_eV": {"highest filled": -9.843, "lowest empty": -0.616}, "ωB97M-V_dipole_D": 17.38, "ωB97M-V_SMD_solvation_energy_kJ_per_mol": -208.0, "B3LYP-D4_zero_point_energy_kJ_per_mol": 538.8, "symmetry_number": 4, "searched": {"relaxations by the learned potential": 220, "constitutions ranked by DFT": 32, "forms that DFT began to relax": 9}, "other_forms": [{"form": "[Cu(C₄H₄O₄)(H₂O)₃]", "spin": "doublet", "shape": "square pyramidal", "donors": {"carboxyl O of C₄H₄O₄": 2, "H₂O": 3}, "free_energy_above_it_with_no_outer_waters_kJ_per_mol": {"ωB97M-V": 0.7, "PBE0-D3(BJ)": 1.3, "r²SCAN-D4": 5.6, "LC-ωPBE-D3(BJ)": -8.0}}, {"form": "[Cu(C₄H₄O₄)(H₂O)₂]", "spin": "doublet", "shape": "square planar", "donors": {"carboxyl O of C₄H₄O₄": 2, "H₂O": 2}, "free_energy_above_it_with_no_outer_waters_kJ_per_mol": {"ωB97M-V": -1.7, "PBE0-D3(BJ)": -7.1, "r²SCAN-D4": -1.9, "LC-ωPBE-D3(BJ)": -19.5}}], "B3LYP-D4_harmonic_wavenumbers_cm⁻¹": "26i 36 56 59 72 92 96 101 104 125 130 142 154 162 166 187 198 219 233 242 263 274 285 314 360 360 370 387 391 427 451 454 494 544 589 614 625 633 642 688 718 746 867 879 899 972 1005 1033 1050 1175 1215 1308 1336 1387 1417 1433 1440 1535 1554 1572 1580 1600 1602 1602 2996 3051 3059 3110 3125 3150 3349 3741 3766 3780 3790 3814 3820 3844", "B3LYP-D4_atoms_Å": "Cu 0.000 0.000 0.000; O -3.564 1.023 -1.349; C -3.025 2.112 -0.996; O -2.142 2.713 -1.682; C -3.445 2.715 0.345; C -3.564 1.658 1.448; C -2.380 0.707 1.496; O -1.304 1.121 0.936; O -2.494 -0.415 2.046; H -4.423 3.206 0.209; H -2.725 3.497 0.623; H -4.470 1.045 1.330; H -3.645 2.144 2.435; O -1.655 -0.926 -1.401; O 1.454 -1.059 -0.960; O 1.745 0.993 1.258; O 0.214 1.461 -1.419; O -0.272 -1.554 1.286; H -0.647 1.952 -1.551; H -1.126 -1.262 1.735; H 1.321 -2.020 -0.901; H -2.048 -1.704 -0.979; H 2.485 0.396 1.449; H 1.429 1.279 2.129; H -2.390 -0.263 -1.446; H 0.853 2.131 -1.125; H 1.492 -0.860 -1.911; H 0.407 -1.573 1.980", "forms_compared_with_outer_waters": {"about": "Each is from its own search, and as DFT left it. Their free energies are by ωB97M-V and the learned potential's vibrations, and are unsure by about 10 kJ/mol. ", "forms": [{"form": "[Cu(C₄H₄O₄)(H₂O)₅]", "spin": "doublet", "shape": "octahedral", "donors": {"carboxyl O of C₄H₄O₄": 1, "H₂O": 5}, "free_energy_kJ_per_mol": 0}, {"form": "[Cu(C₄H₄O₄)(H₂O)₂]", "spin": "doublet", "shape": "square planar", "donors": {"carboxyl O of C₄H₄O₄": 2, "H₂O": 2}, "free_energy_kJ_per_mol": 28}]}, "its_clusters_with_outer_waters": [{"hydrogen_bonds_given_to_the_outer_waters": 7, "hydrogen_bonds_taken_from_them": 6, "ωB97M-V_charge_on_them_e": 0.09, "B3LYP-D4_bonds_to_the_centre_Å": {"carboxyl O of C₄H₄O₄": [2.014], "H₂O": [2.008, 2.031, 2.034, 2.379, 2.414]}, "ωB97M-V_chemical_potential_less_that_with_no_outer_waters_kJ_per_mol": -29.8}], "the_first_cluster's_B3LYP-D4_atoms_Å": "Cu 0.000 0.000 0.000; O -3.733 1.054 -1.283; C -3.139 2.139 -1.059; O -2.284 2.642 -1.865; C -3.439 2.875 0.242; C -3.480 1.938 1.451; C -2.283 1.010 1.566; O -1.236 1.313 0.896; O -2.365 -0.010 2.296; H -4.427 3.353 0.130; H -2.709 3.678 0.391; H -4.377 1.302 1.442; H -3.531 2.526 2.383; O -1.800 -0.851 -1.301; O 1.239 -1.306 -0.945; O 1.888 0.884 1.218; O 0.221 1.369 -1.483; O -0.328 -1.418 1.383; H -0.623 1.858 -1.611; H -1.058 -1.024 1.931; H 0.775 -2.193 -1.049; H -2.150 -1.715 -0.985; H 2.594 0.216 1.121; H 2.176 1.649 0.681; H -2.563 -0.226 -1.312; H 0.900 2.046 -1.234; H 1.474 -1.024 -1.873; H 0.439 -1.609 1.990; O 0.014 -3.636 -1.287; H -0.169 -3.648 -2.258; H -0.870 -3.575 -0.869; O 1.797 -2.078 2.900; H 1.984 -1.432 3.599; H 2.491 -1.922 2.216; O 3.366 -1.469 0.747; H 2.706 -1.535 0.014; H 4.211 -1.789 0.399; O -0.100 3.951 0.961; H -0.536 3.072 0.967; H -0.520 4.424 0.204; O 1.732 -0.681 -3.505; H 2.037 0.234 -3.598; H 0.764 -0.654 -3.731; O -2.142 1.621 -4.390; H -1.602 2.261 -4.878; H -2.202 1.988 -3.468; O -0.439 -3.505 -4.025; H -0.708 -2.564 -4.130; H -1.203 -4.021 -4.322; O -0.948 -0.805 -3.861; H -1.247 -0.858 -2.915; H -1.353 0.035 -4.186; O -3.933 -2.225 1.819; H -3.905 -2.746 2.636; H -3.444 -1.396 2.029; O -2.629 -3.284 -0.318; H -3.295 -3.750 -0.846; H -3.103 -2.972 0.497; O -1.202 5.053 -1.337; H -1.613 4.179 -1.579; H -0.494 5.187 -1.984; O 2.024 3.097 -0.434; H 2.590 3.777 -0.828; H 1.338 3.566 0.115"}], "run_times": ["a search by a learned potential (OrbMol-v2, with a cheap continuum), with single points by B3LYP-D4 in C-PCM water in PySCF, 3 runs (3 to 19 atoms): 18 to 197 s each on 8 vCPUs (AMD EPYC).", "relaxation of the likeliest forms by B3LYP-D4 in C-PCM water, in PySCF (19 atoms): 597 s on 8 vCPUs (AMD EPYC).", "a search by a learned potential (OrbMol-v2, with a cheap continuum), with single points and forces by B3LYP-D4 in C-PCM water in PySCF (19 atoms): 230 s on 8 vCPUs (AMD EPYC).", "relaxation of the likeliest forms by B3LYP-D4 in C-PCM water, in PySCF, 2 runs (3 to 12 atoms): 17 to 123 s each on 4 vCPUs (AMD EPYC).", "vibrations by B3LYP-D4 in C-PCM water, in PySCF, 2 runs (3 to 12 atoms): 5 to 228 s each on 4 vCPUs (AMD EPYC, Intel Xeon).", "def2-TZVPD single points in PySCF, in four functionals in SMD water, and in ωB97M-V also in C-PCM and a vacuum, 9 runs (3 to 22 atoms): 11 to 1,034 s each on 4 vCPUs (AMD EPYC).", "vibrations by B3LYP-D4 in C-PCM water, in PySCF, 5 runs (13 to 22 atoms): 98 to 996 s each on 16 vCPUs (AMD EPYC, Intel Xeon).", "a search of outer waters by a learned potential (OrbMol-v2, with a cheap continuum), 8 runs (48 to 64 atoms): 794 to 1,610 s each on 32 vCPUs (AMD EPYC, Intel Xeon).", "relaxation with outer waters by B3LYP-D4 in C-PCM water, in PySCF, 7 runs (48 to 55 atoms): 510 to 1,517 s each on 16 vCPUs (AMD EPYC, Intel Xeon).", "vibrations with outer waters by B3LYP-D4 in C-PCM water, in PySCF, 21 runs (48 to 64 atoms): 997 to 3,451 s each on 32 vCPUs (AMD EPYC, Intel Xeon).", "def2-TZVPD single points in PySCF, in three functionals in SMD water, 6 runs (48 to 55 atoms): 752 to 1,498 s each on 16 vCPUs (AMD EPYC).", "a search by a learned potential (OrbMol-v2, with a cheap continuum), with single points and forces by B3LYP-D4 in C-PCM water in PySCF (28 atoms): 1,092 s on 16 vCPUs (AMD EPYC).", "relaxation of the likeliest forms by B3LYP-D4 in C-PCM water, in PySCF (28 atoms): 1,073 s on 16 vCPUs (AMD EPYC).", "def2-TZVPD single points in PySCF, in four functionals in SMD water, and in ωB97M-V also in C-PCM and a vacuum, 2 runs (25 to 28 atoms): 878 to 1,259 s each on 8 vCPUs (AMD EPYC, Intel Xeon).", "vibrations by B3LYP-D4 in C-PCM water, in PySCF (28 atoms): 721 s on 32 vCPUs (AMD EPYC).", "relaxation with outer waters by B3LYP-D4 in C-PCM water, in PySCF (64 atoms): 1,482 s on 32 vCPUs (Intel Xeon).", "def2-TZVPD single points in PySCF, in three functionals in SMD water, 2 runs (55 to 64 atoms): 1,112 to 1,747 s each on 32 vCPUs (AMD EPYC, Intel Xeon)."]}